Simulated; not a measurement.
{"formula": "SrIn3Ga2", "space_group": "Immm", "property": "optical response and colour of a metal", "method": {"name": "r²SCAN", "program": "dft", "known_error": "In our tests on 21 metals, its reflectance near 633 nm missed the measured one by 4 percentage points in the median, but by 19 to 28 in copper, TiN and AuAl₂, and in an earlier test by 38 in VN."}, "notes": ["The spectrum is that of independent particles, without local fields or spin–orbit coupling. The free electrons' damping isn't calculated, but taken as 0.1 eV. The transitions between bands are smeared by 0.1 eV, and their lifetimes, which would smooth peaks and dips, are left out.", "A reflectance is a flat surface's at normal incidence, and the colour is that of its mirror reflection in daylight. They and ε are means over polarisations. The film is free-standing and has that mean ε, and the sunlight is AM1.5G. The sphere is far smaller than the wavelength, and a value for a range is a mean over photon energy. The dip is the lowest clear local minimum from 390 to 750 nm, and its place is only rough.", "The lowest plasmon is taken as the first energy at which ε₁ rises through zero with an ε₂ under 2, or under 5 if that zero is sharp. The strongest peak of energy loss can lie far higher. Over 8 eV ε₁ often grazes zero, so the plasmon can be many eV wide, and another zero could have counted. Its energy hasn't been tested against measurement."], "values": {"unscreened_plasma_energy_of_free_electrons_eV": 4.75, "least_unscreened_plasma_energy_over_polarisations_eV": 4.24, "polarisation_of_plasmon_and_onset": "along c", "lowest_plasmon_eV": 11.67, "interband_onset_eV": null, "reflectance_percent": {"450 nm": 69, "550 nm": 67, "633 nm": 65, "650 nm": 64}, "permittivity_at_633_nm": {"ε1": -6.6, "ε2": 30}, "dip_in_reflectance": {"wavelength_nm": 710, "reflectance_percent": 63}, "interband_ε2": {"0.5 eV": 106, "0.75 eV": 66, "1 eV": 48, "1.25 eV": 34, "1.5 eV": 27, "2 eV": 29, "3 eV": 15, "5 eV": 3.0}, "plasmonic_quality_−ε1/ε2_at_633_nm": 0.22, "colour_CIELAB": {"L*": 85, "a*": 0, "b*": -2, "C*": 2}, "sunlight_absorbed_by_an_opaque_piece_percent": 30, "daylight_through_a_10_nm_film_percent": 15, "width_of_hyperbolic_range_eV": 0.0, "absorption_of_a_small_sphere_in_water_um2_per_um3": {"400 to 700 nm": 10, "700 to 1350 nm": 4.0}, "mean_interband_ε2_from_800_to_2500_nm": 51}, "structure": {"cell": {"a": 4.626, "b": 8.514, "c": 15.458}, "sites": [["Sr", "4i", 0, 0, 0.1372], ["In", "4g", 0, 0.3341, 0], ["In", "8l", 0, 0.207, 0.3296], ["Ga", "4h", 0, 0.3486, 0.5], ["Ga", "4j", 0.5, 0, 0.3056]], "relaxed_in": "r²SCAN", "starting_structure": "a calculated one from the Alexandria database"}, "ground_state": {"method": "r²SCAN", "program": "dft", "energy_above_hull_meV_per_atom": 90, "magnetic_order": "none"}, "notes_on_the_results": {"notes": ["The free electrons' plasma energy is 4.75 eV (4.8 along a, 4.2 along b and 5.1 along c). The plasmon is given for light polarised along c, where the crystal conducts best. With the transitions between bands, the lowest plasmon lies at 11.67 eV, where that polarisation's ε₁ rises through zero and ε₂, with the free electrons' part, is 0.22.", "For light polarised along c, the ε₂ of the transitions between bands is already over 1 at 0.3 eV, the lowest energy that is looked at, so no onset is given. A clear window, in which it stays under 1 just above the plasmon, is looked for only where the plasmon lies under 5 eV.", "At 633 nm, depending on the polarisation, it reflects 61% along a, 64% along b and 70% along c, a contrast of 9 points.", "The absorption of a small sphere of it in water has no strong, clear peak between 0.5 and 5 eV, but rises to 115 μm² per μm³ by 5 eV. The sphere's plasmon needs ε₁ near −3.5 and a small ε₂."]}, "run_times": {"this_property": ["r²SCAN single point with independent-particle optics (12 atoms, 225 k-points, 170 bands, k·p interpolation between the k-points): 5.2 min on 4 vCPUs (Intel Xeon)."]}}